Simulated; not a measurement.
{"formula": "Na9GdSi4S12", "space_group": "C2", "property": "electric field gradients and quadrupole couplings", "method": {"name": "r²SCAN", "program": "dft", "known_error": "In our tests on 74 crystals, none a known magnet or with a U, 83 quadrupole couplings lay typically 10% from the measured ones, but small ones can be far off, and in four salts with nearly degenerate d orbitals Fe's Mössbauer splittings were mostly 1.6 to 3 times too large."}, "notes": ["The gradients are for atoms at rest. Vzz is the tensor's principal value of largest size. A coupling is the size of eQVzz/h, for the isotope's tabulated quadrupole moment Q (Stone, IAEA, INDC(NDS)-0833, 2021). A site's number counts its element's sites in the structure's order.", "Spin–orbit coupling is left out, which can move the gradients at and beside Gd. In our tests it moved some heavy elements' by next to nothing, and Bi's in Bi₂Se₃ by over half.", "The gradient at Gd is less sure than the known error says: in our tests on three metals, Gd's was 0.4 to 1.6 times the measured one.", "The gradients are those of the magnetic state, whose order, uneven filling of the orbitals or slight distortion can give a site a gradient or an asymmetry that the structure's symmetry forbids. Where it makes a site's atoms differ, the largest is given. An NQR line leaves out the hyperfine field of that order, which would split it.", "The remaining notes are on the crystal's structure and ground state.", "The gap in r²SCAN is typically 20 to 30% too narrow, by our tests.", "r²SCAN can choose the wrong magnetic order, or give one to a crystal that really has none."], "caution": "Some of these results are doubtful; see the notes after them.", "structure": {"cell": {"a": 14.687, "b": 11.531, "c": 6.682, "beta": 98.63}, "sites": [["Na", "2a", 0, 0, 0], ["Na", "2a", 0, 0.3177, 0], ["Na", "2b", 0, 0.8426, 0.5], ["Na", "4c", 0.2453, 0.1676, 0.2391], ["Na", "4c", 0.2473, 0.9856, 0.7535], ["Na", "4c", 0.2484, 0.8415, 0.2533], ["Gd", "2b", 0, 0.4977, 0.5], ["Si", "4c", 0.0788, 0.6662, 0.0233], ["Si", "4c", 0.0796, 0.1615, 0.533], ["S", "4c", 0.1176, 0.3236, 0.3952], ["S", "4c", 0.1176, 0.5113, 0.8742], ["S", "4c", 0.1194, 0.6545, 0.3465], ["S", "4c", 0.1262, 0.817, 0.8945], ["S", "4c", 0.1267, 0.0149, 0.3864], ["S", "4c", 0.1268, 0.1644, 0.8472]], "relaxed_in": "r²SCAN", "starting_structure": "a guess, made by putting other elements into another crystal's structure, and relaxing or resizing it with learned potentials"}, "values": {"sites": {"Na1": {"Vzz_1e21_V_per_m2": -0.26, "asymmetry": 0.18, "Vzz_axis": "at 53° to its shortest bond (to S)", "isotope": "23Na", "quadrupole_coupling_size_MHz": 0.644, "highest_NQR_line_MHz": 0.324}, "Na2": {"Vzz_1e21_V_per_m2": -0.27, "asymmetry": 0.43, "Vzz_axis": "at 39° to its shortest bond (to S)", "isotope": "23Na", "quadrupole_coupling_size_MHz": 0.683, "highest_NQR_line_MHz": 0.352}, "Na3": {"Vzz_1e21_V_per_m2": -0.188, "asymmetry": 0.74, "Vzz_axis": "at 49° to its shortest bond (to S)", "isotope": "23Na", "quadrupole_coupling_size_MHz": 0.473, "highest_NQR_line_MHz": 0.257}, "Na4": {"Vzz_1e21_V_per_m2": -1.11, "asymmetry": 0.67, "Vzz_axis": "towards a neighbouring S", "isotope": "23Na", "quadrupole_coupling_size_MHz": 2.78, "highest_NQR_line_MHz": 1.49}, "Na5": {"Vzz_1e21_V_per_m2": -0.32, "asymmetry": 0.34, "Vzz_axis": "at 22° to its shortest bond (to S)", "isotope": "23Na", "quadrupole_coupling_size_MHz": 0.804, "highest_NQR_line_MHz": 0.41}, "Na6": {"Vzz_1e21_V_per_m2": -0.76, "asymmetry": 0.99, "isotope": "23Na", "quadrupole_coupling_size_MHz": 1.91, "highest_NQR_line_MHz": 1.1}, "Gd": {"Vzz_1e21_V_per_m2": -4.63, "asymmetry": 0.02, "isotope": "155Gd", "quadrupole_coupling_size_MHz": 142, "highest_NQR_line_MHz": 71.0}, "Si1": {"Vzz_1e21_V_per_m2": -3.78, "asymmetry": 0.4}, "Si2": {"Vzz_1e21_V_per_m2": -3.65, "asymmetry": 0.77}, "S1": {"Vzz_1e21_V_per_m2": 9.24, "asymmetry": 0.28, "isotope": "33S", "quadrupole_coupling_size_MHz": 15.5, "highest_NQR_line_MHz": 7.85}, "S2": {"Vzz_1e21_V_per_m2": 9.73, "asymmetry": 0.27, "isotope": "33S", "quadrupole_coupling_size_MHz": 16.3, "highest_NQR_line_MHz": 8.27}, "S3": {"Vzz_1e21_V_per_m2": 10.0, "asymmetry": 0.15, "isotope": "33S", "quadrupole_coupling_size_MHz": 16.8, "highest_NQR_line_MHz": 8.42}, "S4": {"Vzz_1e21_V_per_m2": 11.2, "asymmetry": 0.18, "isotope": "33S", "quadrupole_coupling_size_MHz": 18.8, "highest_NQR_line_MHz": 9.46}, "S5": {"Vzz_1e21_V_per_m2": 10.9, "asymmetry": 0.18, "isotope": "33S", "quadrupole_coupling_size_MHz": 18.4, "highest_NQR_line_MHz": 9.23}, "S6": {"Vzz_1e21_V_per_m2": 10.9, "asymmetry": 0.19, "isotope": "33S", "quadrupole_coupling_size_MHz": 18.3, "highest_NQR_line_MHz": 9.23}}}, "ground_state": {"method": "r²SCAN", "program": "dft", "energy_above_hull_meV_per_atom": 0, "magnetic_order": "ferromagnetic", "kind_of_order_is_decided_in_this_method": false}, "notes_on_the_results": {"notes": ["Where the asymmetry is near 1, Vzz's sign and axis say little.", "The remaining notes are on the crystal's structure and ground state.", "The magnetic order is undecided, since the lowest states are too close to rank with confidence."]}, "run_times": {"this_property": ["r²SCAN single point with electric field gradients (26 atoms, 80 k-points, spin-polarised): 2.5 min on 16 vCPUs (AMD EPYC)."]}}